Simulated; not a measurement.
{"formula": "SrCu3Se3", "space_group": "R-3", "property": "band gap", "method": {"name": "HSE06, without phonons or spin–orbit coupling", "program": "dft", "known_error": "In our tests HSE06 closed several narrow gaps, of up to 0.3 eV, and an optical one of 0.75 eV. A zero can also be false where the real crystal has a lower symmetry."}, "notes": ["The calculation keeps the crystal's symmetry, so it could miss a gap that needs orbitals or charges to order, or atoms to pair."], "values": {"band_gap_eV": 0.0}, "structure": {"cell": {"a": 6.973, "c": 21.604}, "sites": [["Sr", "6c", 0, 0, 0.1665], ["Cu", "18f", 0.0017, 0.3425, 0.6264], ["Se", "18f", 0.0009, 0.3271, 0.4083]], "relaxed_in": "r²SCAN", "starting_structure": "a calculated one from the Alexandria database"}, "ground_state": {"method": "r²SCAN", "program": "dft", "energy_above_hull_meV_per_atom": 54, "band_gap_eV": 0.0, "magnetic_order": "none"}, "run_times": {"this_property": ["HSE06 single point with band energies (14 atoms, 4×4×4 k-mesh, bands at 4 k-points): 2.9 min on 16 vCPUs (Intel Xeon).", "HSE06 single point (14 atoms, 4×4×4 k-mesh): 52 s on 16 vCPUs (Intel Xeon).", "Together these used 60 vCPU-minutes."]}}